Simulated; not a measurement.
{"formula": "Sc2IrIn8", "space_group": "P4/mmm", "property": "optical response and colour of a metal", "method": {"name": "r²SCAN", "program": "dft", "known_error": "In our tests on 21 metals, its reflectance near 633 nm missed the measured one by 4 percentage points in the median, but by 19 to 28 in copper, TiN and AuAl₂, and in an earlier test by 38 in VN."}, "notes": ["The spectrum is that of independent particles, without local fields or spin–orbit coupling. The free electrons' damping isn't calculated, but taken as 0.1 eV. The transitions between bands are smeared by 0.1 eV, and their lifetimes, which would smooth peaks and dips, are left out.", "A reflectance is a flat surface's at normal incidence, and the colour is that of its mirror reflection in daylight. They and ε are means over polarisations. The film is free-standing and has that mean ε, and the sunlight is AM1.5G. The sphere is far smaller than the wavelength, and a value for a range is a mean over photon energy. The dip is the lowest clear local minimum from 390 to 750 nm, and its place is only rough.", "The lowest plasmon is taken as the first energy at which ε₁ rises through zero with an ε₂ under 2, or under 5 if that zero is sharp. The strongest peak of energy loss can lie far higher. Over 8 eV ε₁ often grazes zero, so the plasmon can be many eV wide, and another zero could have counted. Its energy hasn't been tested against measurement."], "structure": {"cell": {"a": 4.553, "c": 11.797}, "sites": [["Sc", "2g", 0, 0, 0.311], ["Ir", "1a", 0, 0, 0], ["In", "2e", 0, 0.5, 0.5], ["In", "2h", 0.5, 0.5, 0.31], ["In", "4i", 0, 0.5, 0.1279]], "relaxed_in": "r²SCAN", "starting_structure": "a calculated one from the Alexandria database"}, "values": {"unscreened_plasma_energy_of_free_electrons_eV": 4.62, "least_unscreened_plasma_energy_over_polarisations_eV": 3.6, "polarisation_of_plasmon_and_onset": "across c", "lowest_plasmon_eV": 12.5, "interband_onset_eV": null, "reflectance_percent": {"450 nm": 58, "550 nm": 62, "633 nm": 62, "650 nm": 63}, "permittivity_at_633_nm": {"ε1": -5.1, "ε2": 28}, "dip_in_reflectance": {"wavelength_nm": 390, "reflectance_percent": 54}, "interband_ε2": {"0.5 eV": 48, "0.75 eV": 38, "1 eV": 39, "1.25 eV": 36, "1.5 eV": 34, "2 eV": 27, "3 eV": 14, "5 eV": 7.8}, "plasmonic_quality_−ε1/ε2_at_633_nm": 0.18, "colour_CIELAB": {"L*": 83, "a*": -1, "b*": 3, "C*": 3}, "sunlight_absorbed_by_an_opaque_piece_percent": 37, "daylight_through_a_10_nm_film_percent": 17, "width_of_hyperbolic_range_eV": 0.0, "absorption_of_a_small_sphere_in_water_um2_per_um3": {"400 to 700 nm": 13, "700 to 1350 nm": 4.0}, "mean_interband_ε2_from_800_to_2500_nm": 38}, "ground_state": {"method": "r²SCAN", "program": "dft", "energy_above_hull_meV_per_atom": 0, "magnetic_order": "none"}, "notes_on_the_results": {"notes": ["The free electrons' plasma energy is 4.62 eV (5.1 across c and 3.6 along c). The plasmon is given for light polarised across c, where the crystal conducts best. That polarisation's ε₁ first rises through zero at 1.21 eV, but with an ε₂ of 32 that is too damped to count as a plasmon. The lowest zero that is sharp, or has little loss, is the plasmon at 12.50 eV.", "For light polarised across c, the ε₂ of the transitions between bands is already over 1 at 0.3 eV, the lowest energy that is looked at, so no onset is given. A clear window, in which it stays under 1 just above the plasmon, is looked for only where the plasmon lies under 5 eV.", "The absorption of a small sphere of it in water has no strong, clear peak between 0.5 and 5 eV, but rises to 65 μm² per μm³ by 5 eV. The sphere's plasmon needs ε₁ near −3.5 and a small ε₂.", "From 0.73 eV to 1.17 eV, ε₁ is negative for one polarisation and positive for another, and that is the widest of several such stretches. But to count as hyperbolic it has to be larger in size than ε₂ in both, and no such range is 0.05 eV wide. Within that stretch it comes nearest at 0.87 eV, where ε is −10 + 38i across c and 13 + 45i along c."]}, "run_times": {"this_property": ["r²SCAN single point with independent-particle optics (11 atoms, 256 k-points, 128-point k-mesh for the optics, 159 bands, k·p interpolation between the k-points): 2.0 min on 4 vCPUs (AMD EPYC)."]}}